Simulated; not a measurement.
{"formula": "GdFeO4", "space_group": "I4_1/amd", "property": "relaxed structure and formation energy", "method": {"name": "r²SCAN+U (U = 2.5 eV on Fe)", "program": "dft", "known_error": "On oxides and halides with a U in our tests, it missed measured formation enthalpies by 0.03 eV per atom and volumes by 1% on average. Its competing phases and elements may have used any of our builds. Put on one zero, their energies agreed within 0.13 meV per atom in nine of ten, but about one magnetic run in fifty ended in another state."}, "notes": ["A learned potential took the relaxation's first steps, and DFT finished it. No distortion of lower symmetry was looked for, except any that an order of spins or orbitals brings, so the crystal may be unstable against one.", "The hull is built from a list of measured and predicted phases of these elements, in the same method. Most of those were relaxed by a learned potential and then loosely by DFT, which in a few left the potential's cell as it was.", "The energies of the metals with a U, and of O₂, F₂ and Cl₂, each have a shift that is fitted to measured formation enthalpies.", "The formation energy is relative to ferromagnetic hcp Gd, Fe's fitted energy and O₂'s fitted energy.", "Our list of phases has no other structure of this formula, so none was compared.", "In our tests on oxides, the gap in r²SCAN with a U missed measured ones by 0.5 eV on average, and was about as often too wide as too narrow.", "r²SCAN+U can choose the wrong magnetic order, or give one to a crystal that really has none."], "caution": "Some of these results are doubtful; see the notes after them.", "structure": {"origin_choice": 2, "cell": {"a": 7.133, "c": 6.42}, "sites": [["Gd", "4a", 0, 0.75, 0.125], ["Fe", "4b", 0, 0.25, 0.375], ["O", "16h", 0, 0.0753, 0.1917]], "relaxed_in": "r²SCAN+U (U = 2.5 eV on Fe)", "before_relaxation": {"source": "a guess, made by putting other elements into a structure that a learned potential had relaxed, and scaling its cell", "space_group": "I4_1/amd", "origin_choice": 2, "cell": {"a": 7.294, "c": 6.389}, "sites": [["Gd", "4a", 0, 0.75, 0.125], ["Fe", "4b", 0, 0.25, 0.375], ["O", "16h", 0, 0.0704, 0.1997]]}}, "values": {"formation_energy_eV_per_atom": -2.145, "energy_above_hull_meV_per_atom": 201, "band_gap_eV": 0.32, "gap_is_direct": false, "least_direct_gap_eV": 0.74, "density_g_per_cm3": 5.63, "volume_Å3_per_atom": 13.61, "magnetic_order": "ferromagnetic", "kind_of_order_is_decided_in_this_method": true, "net_moment_μB_per_formula_unit": 10.0, "dimensions_of_bonding": 3, "is_polar": false, "nearest_neighbours_Å": {"Fe–O": 1.71, "Gd–O": 2.36}, "neighbours": {"Gd": "8 O (4 at 2.36 and 4 at 2.39 Å)", "Fe": "4 O at 1.71 Å [FeO₄ tetrahedron, angles 93 to 118°]", "O": "1 Fe at 1.71 Å and 2 Gd at 2.36 and 2.39 Å"}, "shortest_distances_of_other_pairs_Å": {"Gd–Fe": 3.21, "Gd–Gd": 3.91, "Fe–Fe": 3.91}, "lowest_mixture_of_other_formulas": [{"formula": "GdFeO3", "space_group": "Pnma", "share_of_atoms": 0.833, "formation_energy_eV_per_atom": -2.815, "structure_is_from": "the Materials Project"}, {"formula": "O2", "share_of_atoms": 0.167}], "energy_above_that_mixture_meV_per_atom": 201}, "notes_on_the_results": {"notes": ["Through its 8 O, Gd shares edges with 4 Gd and 2 Fe, and corners with 4 Fe. Through its 4 O, Fe shares edges with 2 Gd, and corners with 4 Gd.", "The gap depends on the magnetic order: on the k-points of the final runs in r²SCAN+U, an order with opposed spins at +7.2 meV per Gd or Fe atom has a gap about 0.4 eV wider than the given order's.", "Occupations of the d shells' natural orbitals, out of 1 for each spin, with U = 2.5 eV on Fe: Fe, majority 0.99 × 2, 0.98, 0.67 × 2 and minority 0.41 × 2, 0.31, 0.27, 0.25.", "The electrons with a U may settle in several states, and this is the lowest that a search found in this cell.", "The band gap is indirect, from Γ to a point near k = (0.67, 0, 0). Both edges of the gap belong to the majority spin. The least direct gap within one spin lies at a point near k = (0.26, 0.26, 0). Here k is in the reciprocal axes of the conventional cell."]}, "run_times": {"relaxation_and_ground_state": ["The learned potential PET-OMat, first guess at the structure, which DFT may not use (12 atoms): 6 s on 4 vCPUs (Intel Xeon).", "r²SCAN+U single point, 23 runs (spin-polarised): from 12 s (12 atoms, 32 k-points, light settings) to 33 s (24 atoms, 36 k-points, light settings) on 4 vCPUs (Intel Xeon), summing to 7.8 min.", "r²SCAN+U single point, 10 runs (spin-polarised): from 11 s (24 atoms, 64 k-points, light settings) to 68 s (48 atoms, 64 k-points) on 16 vCPUs (Intel Xeon), summing to 3.7 min.", "r²SCAN+U search for the lowest filling of the orbitals, 2 runs (12 atoms, 3×3×3 k-mesh, spin-polarised, light settings): 20 to 25 s each on 4 vCPUs (Intel Xeon).", "r²SCAN+U relaxation, 4 runs (spin-polarised, 5 steps): from 12 s (12 atoms, 5×5×5 k-mesh) to 52 s (48 atoms, 36 k-points) on 16 vCPUs (Intel Xeon), summing to 2.0 min.", "r²SCAN+U single point with band energies (12 atoms, 256 k-points, bands at 96 k-points, spin-polarised): 14 s on 16 vCPUs (Intel Xeon).", "r²SCAN+U single point with band energies, 3 runs (12 atoms, 256 k-points, spin-polarised): from 36 s (bands at 17 k-points) to 39 s (bands at 20 k-points) on 4 vCPUs (Intel Xeon), summing to 1.9 min.", "Together these used 2.3 vCPU-hours."]}}